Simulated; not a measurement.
{"formula": "K2Zn(NH2)4", "space_group": "P-1", "property": "large polarons", "method": {"name": "r²SCAN, by Fröhlich's model and Feynman's solution of it, from the band masses, the Born charges and the vibrations at Γ", "program": "dft", "known_error": "In our tests on six simple semiconductors and halides, the electrons' coupling lay within 20% of the value that follows from measurements in five (listed by Devreese, arXiv:cond-mat/0004497) and was half of it in CuCl (whose measured phonon we took from memory), and holes, edges of d or f bands and compounds of Pb, Bi or Po weren't tested."}, "notes": ["Masses are in electron masses, at the polar phonons' energy from each band edge, and α is the Fröhlich coupling. The model leaves out short-range forces, which can trap a carrier whatever its α.", "The remaining notes are on the crystal's structure and ground state.", "The gap in r²SCAN is typically 20 to 30% too narrow, by our tests."], "caution": "Some of these results are doubtful; see the notes after them.", "structure": {"cell": {"a": 6.688, "b": 7.427, "c": 7.888, "alpha": 72.67, "beta": 84.77, "gamma": 63.98}, "sites": [["K", "2i", 0.2036, 0.0639, 0.3203], ["K", "2i", 0.2499, 0.0026, 0.8654], ["Zn", "2i", 0.2845, 0.6003, 0.2306], ["N", "2i", 0.0744, 0.7262, 0.415], ["N", "2i", 0.0986, 0.694, 0.0024], ["N", "2i", 0.4601, 0.2812, 0.3323], ["N", "2i", 0.5039, 0.7343, 0.1812], ["H", "2i", 0.0311, 0.344, 0.5549], ["H", "2i", -0.0027, 0.6196, 0.0349], ["H", "2i", 0.1784, 0.6537, 0.5262], ["H", "2i", 0.2086, 0.6141, 0.9226], ["H", "2i", 0.3886, 0.3484, 0.7098], ["H", "2i", 0.3843, 0.7308, 0.6517], ["H", "2i", 0.4115, 0.2531, 0.4604], ["H", "2i", 0.3995, 0.317, 0.9179]], "relaxed_in": "r²SCAN", "starting_structure": "a calculated one from the Materials Project"}, "values": {"electron_frohlich_coupling": 2.5, "electron_polaron_binding_meV": 106, "electron_polaron_mass_m_e": 0.73, "hole_frohlich_coupling": 5.42, "hole_polaron_binding_meV": 238, "hole_polaron_mass_m_e": null, "mean_longitudinal_polar_phonon_meV": 41}, "ground_state": {"method": "r²SCAN", "program": "dft", "energy_above_hull_meV_per_atom": 0, "magnetic_order": "none"}, "notes_on_the_results": {"notes": ["ε∞ is 2.65 and ε₀ is 5.60, and 1/ε∞ − 1/ε₀, as a mean over directions, is 0.199. The longitudinal polar modes that screen most lie between 18 and 79 meV. One mean stands for them only roughly.", "Electrons, at Γ: the conductivity mass is 0.44, and α uses ⟨√m⟩² = 0.44. Summed over the polar modes, α is 2.50, and with a mean phonon of 41 meV the length √(ħ/2mω) is 14.5 Å. The polaron is bound by 106 meV, and its mass is 0.73.", "Holes, at Γ: the conductivity mass is 1.5, and α uses ⟨√m⟩² = 2.1. Summed over the polar modes, α is 5.42, and with a mean phonon of 40 meV the length √(ħ/2mω) is 6.8 Å. The polaron is bound by 238 meV, and its mass is 41. With the band's anisotropy, the coupling is taken to add to the polaron's mass as α = 7.85 would in a round band. By direction and band, the masses run from about 0.57 to 7.1 or more, so one mass stands for them only roughly. The polaron's mass counts as no value, since at so strong a coupling it rises steeply with any error in α, and the carrier may trap itself."]}, "run_times": {"this_property": ["r²SCAN DFPT Γ-point phonons, permittivity and Born charges with their ground state (30 atoms, 48 k-points, further k-points of its own for the field's response): 1.9 min on 16 vCPUs (Intel Xeon).", "r²SCAN single point with band energies (30 atoms, 36 k-points, bands at 189 k-points): 19 s on 16 vCPUs (Intel Xeon).", "Together these used 35 vCPU-minutes."]}}